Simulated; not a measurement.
{"formula": "EuIrIn4", "space_group": "Cmcm", "property": "Mössbauer parameters", "of": {"nucleus": "193Ir"}, "method": {"name": "r²SCAN", "program": "dft", "known_error": "These runs use the DFT code's usual PAW data, as the ground state did."}, "notes": ["The hyperfine field rests on the calculated magnetic order, leaves out its orbital and dipolar parts, which can be as large, and isn't given as a value. It has hardly been tested at this nucleus, and may be several times off.", "Spin–orbit coupling is left out, which can move the gradients at and beside Eu, Ir and In. In our tests it moved some heavy elements' by next to nothing, and Bi's in Bi₂Se₃ by over half.", "The gradients are those of the magnetic state, whose order, uneven filling of the orbitals or slight distortion can give a site a gradient or an asymmetry that the structure's symmetry forbids.", "Where the asymmetry is near 1, the signs and Vzz's axis say little.", "The remaining notes are on the crystal's structure and ground state.", "A real form can lie above another if it is made at high pressure or temperature. DFT can also misrank two forms, as r²SCAN puts rutile above anatase, and hcp Co above bcc.", "r²SCAN puts Eu's filled 4f levels too high, which narrows the gap of a compound of divalent Eu or closes it, and its volume can be 5% too small.", "r²SCAN can choose the wrong magnetic order in a metal."], "caution": "The crystal's structure or ground state is in some doubt; see the notes after the results.", "values": {"sites": {"Ir": {"isomer_shift_mm_per_s": -0.08, "quadrupole_splitting_mm_per_s": -1.29, "Vzz_1e21_V_per_m2": -7.33, "asymmetry": 0.94, "Vzz_axis": "along b (towards a neighbouring In)", "contact_hyperfine_field_T": null}}}, "structure": {"cell": {"a": 4.493, "b": 17.055, "c": 7.422}, "sites": [["Eu", "4c", 0, 0.3744, 0.25], ["Ir", "4c", 0, 0.7253, 0.25], ["In", "4a", 0, 0, 0], ["In", "4c", 0, 0.5693, 0.25], ["In", "8f", 0, 0.1853, 0.0483]], "relaxed_in": "r²SCAN", "starting_structure": "a measured one from the Crystallography Open Database"}, "ground_state": {"method": "r²SCAN", "program": "dft", "energy_above_hull_meV_per_atom": 12, "magnetic_order": "antiferromagnetic"}, "notes_on_the_results": {"notes": ["The parameters are for atoms at rest. Velocities are for the γ ray of 73 keV. The splitting has the sign of eQVzz, for the ground level's tabulated quadrupole moment Q of +751 mb (Stone, IAEA, INDC(NDS)-0833, 2021).", "At Ir the calculation gives a contact hyperfine field of size 5.8 T.", "By Löwdin's projections in the DFT code, Ir's d orbitals hold 8.23 electrons, and dxy + dx²−y² − (dxz + dyz)/2 − dz² is +0.03, with z along the axis of Vzz. These counts move charge from anions to cations, so they compare only between sites with like neighbours, and to about 0.03 electron. A positive imbalance makes Vzz more positive, but uneven p orbitals, which aren't counted, often outweigh it.", "The isomer shift is against Ir metal, from the density at the nucleus by a straight line that is fitted to the measured shifts of 7 sites. So few sites make the known error itself unsure, and five of them are complex ions, which we calculated in salts of our own choice.", "The remaining notes are on the crystal's structure and ground state.", "Another structure of this formula, one built by analogy with a form of CaIrIn₄, in space group Pmma, lies 7 meV per atom below the crystal.", "Spin–orbit coupling takes the ground state's density of states at the Fermi level from 0.50 to 0.66 per eV per atom. So large a change may come from a sharp peak, and is then unreliable."]}, "run_times": {"this_property": ["r²SCAN single point with electric field gradients (24 atoms, 336 k-points, spin-polarised): 7.1 min on 16 vCPUs (Intel Xeon).", "r²SCAN single point with electric field gradients on a coarser k-mesh as a check (24 atoms, 168 k-points, spin-polarised): 1.9 min on 16 vCPUs (Intel Xeon).", "r²SCAN single point (24 atoms, 200 k-points, spin-polarised): 2.5 min on 16 vCPUs (AMD EPYC).", "Together these used 3.1 vCPU-hours."]}}